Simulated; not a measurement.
{"formula": "La2Ir3AuSn4", "space_group": "P-4m2", "property": "band gap", "method": {"name": "HSE06, without phonons or spin–orbit coupling", "program": "dft", "known_error": "In our tests HSE06 closed several narrow gaps, of up to 0.3 eV, and an optical one of 0.75 eV. A zero can also be false where the real crystal has a lower symmetry."}, "structure": {"cell": {"a": 4.578, "c": 10.762}, "sites": [["La", "2g", 0, 0.5, 0.254], ["Ir", "1a", 0, 0, 0], ["Ir", "2g", 0, 0.5, 0.6273], ["Au", "1b", 0.5, 0.5, 0], ["Sn", "1c", 0.5, 0.5, 0.5], ["Sn", "1d", 0, 0, 0.5], ["Sn", "2g", 0, 0.5, 0.8665]], "relaxed_in": "r²SCAN", "starting_structure": "a calculated one from the Alexandria database"}, "values": {"band_gap_eV": 0.0, "band_gap_with_spin_orbit_eV": null}, "ground_state": {"method": "r²SCAN", "program": "dft", "energy_above_hull_meV_per_atom": 47, "band_gap_eV": 0.0, "band_gap_with_spin_orbit_eV": 0.0, "magnetic_order": "none"}, "notes_on_the_results": {"notes": ["HSE06 with spin–orbit coupling wasn't run, since so plain a metal would have no gap with it either."]}, "run_times": {"this_property": ["HSE06 single point with band energies (10 atoms, 72 k-points, bands at 5 k-points): 44 s on 16 vCPUs (AMD EPYC)."]}}